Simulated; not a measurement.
{"title": "Diffusion of Ti through WC, by W vacancies", "series": ["Guests in WC, on the W site", "Ti in conducting carbides, on a metal's site"], "method": "Plane-wave PAW DFT in our DFT code, in a neutral periodic cell of the ideal crystal, of fixed size, at 0 K, with no zero-point energy or spin–orbit coupling. The learned potential PET-OMat-S 1.0 proposed starting structures, and gives none of the values. r²SCAN relaxed them with quicker settings: a 2×2×2 k-mesh, a smearing of 0.2 eV, coarser grids, larger cores for a host's late metals, and plane waves that fade out around 390 eV. r²SCAN's energies are single points at those structures, on a 6×6×6 mesh (interpolated from a coarser one) with that cutoff at 390 eV and a search for lower electronic and magnetic states, and are extrapolated from a smearing of 0.1 eV to none. PBEsol, RPBE and optB86b-vdW gave single points on the coarse mesh, with spin only where r²SCAN has moments and with those structures stretched to each one's own lattice, and take r²SCAN's correction for the mesh.", "search": "The potential found 18 forms and tried 84 paths between them. r²SCAN then made 15 relaxations, screened the saddles that could matter by single points, and made 6 climbing-image elastic bands, from bent starts. No saddle's vibrations were calculated. The search allows one vacancy, within 5.2 Å of the guest, and at most one host atom on a wrong site, so it leaves out clusters of vacancies. This is diffusion through the perfect lattice, while in a real film grain boundaries are often much faster.", "definitions": "The migration barrier is the highest saddle of the lowest path found on which the guest can travel without end, over the defect's lowest form. The pair has to travel as a whole, so the vacancy must also get round the guest, or leave it and come back. A binding energy is positive where the two attract. The activation energies are the highest saddle over the lone guest on its site, with and without the cost of making the vacancy, and hold at low temperature while few guests are paired. But where a vacancy costs less than the binding energy, most guests on these sites are paired in equilibrium, so the one with equilibrium vacancies counts from the pair, and equals the migration barrier. Clusters aren't allowed for. A guest that prefers another sort of site has to pay that difference too. A removed host atom goes to a reservoir at either of two limits. Each is where the host meets that pure element (body-centred cubic W; diamond) or, if that comes first, where the other element's vacancies cost nothing. Each method has its own limits, which are named as in r²SCAN. These are outer bounds, which ignore antisites, the host's other compounds and any that the guest would form. A relaxation volume is by how much the defect would swell the crystal at a fixed shape (which the bulk modulus also assumes), and directions are on the conventional cell's three axes.", "known_errors": "Against measurements, the main method's activation energies with equilibrium vacancies, taken at a pure element's chemical potential or midway between the two and not at these records' narrower limits, were 51% off on average (2.25 eV, and at worst 101% too high, for Mo in MoSi₂) for 10 cases in TiC, ZrC, NbC, NiAl, MoSi₂, TiSi₂, CoSi₂ and TiN, and 9 were too high. That misses our mark for the values. The other functionals erred alike. The cell's size and the search's limits explain a part. The rest, which wasn't tested, is probably that real samples are off stoichiometry, and diffuse by clusters of defects or along boundaries. So diffusion in a real film may be many decades faster. The barrier wasn't checked apart from the other terms. In tests, a final mesh 1.6 times as dense moved 9 barriers by 0.01 eV on average (0.4% of their size, and 0.03 eV at most), and 21 vacancies' formation energies by 0.03 eV on average (1.4% of their size, and 0.13 eV at most). Cells of twice the size moved 14 barriers by 0.09 eV on average (3.0% of their size, and 0.39 eV at most), and 12 vacancies' formation energies by 0.07 eV on average (2.3% of their size, and 0.29 eV at most). VASP in our DFT code's place moved 7 barriers by 0.01 eV on average (0.3% of their size, and 0.02 eV at most), and 4 vacancies' formation energies by 0.01 eV on average (0.3% of their size, and 0.02 eV at most). The search can miss a lower path or form. Of 53 routes that a test searched again, twice as hard and with other potentials, 4 ended with a saddle or a resting form over 0.1 eV lower, and 2 with one that much higher, by up to 23% of the barrier. Binding energies are less sure in proportion. The denser mesh moved 7 of them by 0.03 eV on average (9% of their size, and 0.06 eV at most), and the larger cells moved 10 by 0.04 eV (10%, and 0.14 eV at most).", "doubts": ["Some of these results are doubtful; see the notes after them."], "host": {"name": "WC", "structure": "WC type", "space_group": "P-6m2 (187)", "r²SCAN lattice constants, Å": [2.913, 2.913, 2.836], "r²SCAN bulk modulus, GPa": 404, "supercell": "128 sites, at least 11.34 Å from their images", "formation energy, eV per atom": {"r²SCAN": -0.23, "PBEsol": -0.25, "RPBE": -0.2, "optB86b-vdW": -0.25}, "r²SCAN mean Bader charges, e": {"W": 1.49, "C": -1.49}, "r²SCAN chemical potentials, in eV from the pure elements'": {"W-rich": {"W": 0.0, "C": -0.46}, "C-rich": {"W": -0.46, "C": 0.0}}}, "values": {"migration barrier, eV": {"r²SCAN": 3.92, "PBEsol": 3.88, "RPBE": 3.78, "optB86b-vdW": 3.8}, "vacancy's formation energy, eV": {"against pure W": {"r²SCAN": 6.5, "PBEsol": 6.75, "RPBE": 6.06, "optB86b-vdW": 6.54}, "W-rich": {"r²SCAN": 6.5, "PBEsol": 6.75, "RPBE": 6.06, "optB86b-vdW": 6.54}, "C-rich": {"r²SCAN": 6.04, "PBEsol": 6.26, "RPBE": 5.66, "optB86b-vdW": 6.05}}, "activation energy with equilibrium vacancies, eV": {"W-rich": {"r²SCAN": 9.96, "PBEsol": 10.25, "RPBE": 9.43, "optB86b-vdW": 9.96}, "C-rich": {"r²SCAN": 9.5, "PBEsol": 9.76, "RPBE": 9.03, "optB86b-vdW": 9.47}}, "binding energy of the lowest pair, eV": {"r²SCAN": 0.46, "PBEsol": 0.38, "RPBE": 0.41, "optB86b-vdW": 0.38}, "activation energy at a fixed concentration of vacancies, eV": {"r²SCAN": 3.46, "PBEsol": 3.5, "RPBE": 3.37, "optB86b-vdW": 3.42}, "r²SCAN binding energy of a pair 5.05 Å apart, partly with the quicker settings, eV": 0.21, "the path's highest hop that moves the guest": {"in which": "the guest moves 2.85 Å", "its top over the lowest pair, eV": {"r²SCAN": 2.19, "PBEsol": 2.28, "RPBE": 2.14, "optB86b-vdW": 2.24}}, "directions": "That barrier is for travel within the (0 0 1) plane or any equivalent. A vacancy that goes further than 5.2 Å from the guest wasn't tried, and might open more directions at that barrier.", "migration barrier in all three dimensions (an upper bound), eV": {"r²SCAN": 4.21, "PBEsol": 4.24, "RPBE": 4.03, "optB86b-vdW": 4.14}, "agreement": "r²SCAN, PBEsol, RPBE and optB86b-vdW put the migration barrier from 3.78 to 3.92 eV, a spread of 4% of r²SCAN's value."}, "rates": {"about": "Each is log₁₀ of a rate in s⁻¹, as ν exp(−E/kT) with that functional's energy. ν is 3.5 THz, the frequency in a sine-shaped well of the limiting hop's r²SCAN height, length and mass. That leaves out the entropy and the number of equivalent hops, which can add two or more decades, and an error of 0.1 eV is 0.75 decades at 400 °C.", "one pair's passages over the highest saddle": {"100 °C": {"r²SCAN": -40.3, "PBEsol": -39.9, "RPBE": -38.5, "optB86b-vdW": -38.8}, "400 °C": {"r²SCAN": -16.8, "PBEsol": -16.5, "RPBE": -15.7, "optB86b-vdW": -15.9}, "800 °C": {"r²SCAN": -5.8, "PBEsol": -5.7, "RPBE": -5.2, "optB86b-vdW": -5.3}}}, "the lowest form, in r²SCAN": {"form": "The guest is on a site of W, 0.05 Å from its centre. Empty site: W (2.9 Å from the guest).", "guest's nearest atoms' distances, Å": {"C": [2.18, 2.18, 2.22, 2.22, 2.25, 2.25], "W": [2.81, 2.81, 2.81]}, "guest's Bader charge, e": 1.69, "guest's Bader volume, Å³": 8.1, "guest's moment, μB": 0.0, "relaxation volume, Å³": -2.0, "atoms around the guest (x y z from it, Å)": "C 1.34 -0.88 1.48; C 1.34 -0.88 -1.48; C -1.49 -0.81 -1.44; C -1.49 -0.81 1.44; C -0.03 1.74 -1.43; C -0.03 1.74 1.43; W 1.41 -2.43 0.00; W -0.03 0.04 -2.81; W -0.03 0.04 2.81; W -1.49 -2.48 0.00; W -2.94 0.04 0.00; W 1.45 2.57 0.00; W -1.48 2.56 0.00"}, "the highest saddle, in r²SCAN": {"on a hop in which": "an atom of W moves 2.86 Å", "that atom's nearest atoms' distances, Å": {"C": [1.96, 1.96, 2.43, 2.45, 2.47, 2.48], "W": [2.47]}, "guest's nearest atoms' distances, Å": {"C": [2.18, 2.18, 2.23, 2.23, 2.25, 2.25], "W": [2.82, 2.82, 2.82]}, "guest's Bader charge, e": 1.69, "guest's Bader volume, Å³": 8.1, "guest's moment, μB": 0.0, "relaxation volume, Å³": 0.7, "atoms around the guest (x y z from it, Å)": "C 1.31 -0.89 -1.49; C 1.31 -0.89 1.49; C -1.49 -0.82 1.44; C -1.49 -0.82 -1.44; C -0.06 1.74 1.42; C -0.06 1.74 -1.42; W -0.05 0.03 2.82; W -0.05 0.03 -2.82; W 1.39 -2.45 0.00; W -2.91 0.02 0.00; W -1.49 -2.50 0.00; W 1.36 2.60 0.00; W -1.52 2.56 0.00"}, "path": {"about": "Energies here are r²SCAN's with the quicker settings, over form A, which is the lowest with the final ones. These hops can be repeated without end, and each round advances the guest by 2.52 Å along [1 -1 0] on average.", "forms": {"A": {"energy, eV": 0.0, "form": "The guest is on a site of W, 0.05 Å from its centre. Empty site: W (2.9 Å from the guest)."}, "B": {"energy, eV": 0.25, "form": "The guest is on a site of W, 0.01 Å from its centre. Empty site: W (5.0 Å from the guest)."}}, "hops": [{"from": "A", "to": "B", "in which": "an atom of W moves 2.86 Å", "top, eV": 3.91}, {"from": "B", "to": "A", "in which": "an atom of W moves 2.86 Å", "top, eV": 3.91}, {"from": "A", "to": "A", "in which": "an atom of W moves 2.84 Å", "top, eV": 3.56}, {"from": "A", "to": "A", "in which": "the guest moves 2.85 Å", "top, eV": 2.16}]}, "notes_on_the_results": {"doubts": ["In r²SCAN the guest and a vacancy on the W sites still attract by 0.21 eV when 5.05 Å apart. If that comes from the cell's size, that site's solution, binding and activation energies are off by up to as much."]}, "run_times": ["r²SCAN relaxation of the perfect supercell, in our DFT code (128 atoms): 47 s on 16 vCPUs (AMD EPYC).", "r²SCAN single points at the full cutoff, on the fine mesh with a search for lower electronic states, and on the coarse mesh, in our DFT code, 8 runs (127 to 128 atoms): 577 to 802 s each on 16 vCPUs (AMD EPYC, Intel Xeon).", "single points in PBEsol, RPBE, optB86b-vdW, in our DFT code, 4 runs (127 to 128 atoms): 96 to 542 s each on 8 vCPUs (AMD EPYC).", "relaxations of a reference crystal or molecule in each functional, in our DFT code, 8 runs (1 to 8 atoms): 4 to 17 s each on 8 vCPUs (AMD EPYC).", "a search for forms and paths with the learned potential PET-OMat-S 1.0, which only proposes structures (127 atoms): 687 s on 8 vCPUs (Intel Xeon).", "a stretch of the search for the lowest path, which is many r²SCAN relaxations and elastic bands, in our DFT code, 2 runs (127 atoms): 87 to 3,174 s each on 16 vCPUs (AMD EPYC).", "single points in HSE06, in our DFT code (127 atoms): 37 s on one H200.", "a search for single sites' forms with the learned potential PET-OMat-S 1.0, which only proposes structures, 2 runs (127 to 128 atoms): 72 to 351 s each on 4 vCPUs (AMD EPYC).", "r²SCAN relaxations of one site, in our DFT code, 2 runs (127 to 128 atoms): 47 to 210 s each on 8 vCPUs (AMD EPYC)."]}